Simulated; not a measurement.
{"title": "the dangling bond of (*Ge)(*GeH)₂Ge• taking F from HF, on Ge(110), with one H on each top Ge atom", "sort": "a dangling bond's halogenation", "process": "chemical etching, by neutral molecules or atoms in a vacuum, with no ions, light or solvent", "equation": "(*Ge)(*GeH)₂Ge• + HF(g) → (*Ge)(*GeH)₂GeF + H(g)", "notation": "A star marks an atom that is bound to the rest of the solid, a dot a dangling bond, and (g) one molecule or atom in the gas.", "surface": "Ge(110), with one H on each top Ge atom. On the reacting Ge atom, H was taken off, which leaves a dangling bond.", "molecules": ["HF, hydrogen fluoride"], "series": [{"series": "A dangling bond takes a halogen from a molecule (the surface: Ge(110), with one H on each top Ge atom; the site: 1; the atom's end groups: none; the atom's bonds to the solid: 3)", "what_changes": "the etchant", "here": "HF"}, {"series": "A dangling bond takes a halogen from a molecule (the etchant: HF; the atom's end groups: none; the atom's bonds to the solid: 3)", "what_changes": "the surface and its site", "here": "Ge(110), with one H on each top Ge atom; site 1; (*Ge)(*GeH)₂Ge"}], "method": {"slab": "The slab was cut from the bulk crystal, with 5 atomic layers and an H-capped back. The lowest layer and its H are held. For this record DFT relaxed all but the 24 held atoms of the slab's 83 (Ge₆₀H₂₃), in a periodic cell of 12.00 by 11.31 Å at 90° (1.36 nm²) that is 22.5 Å high.", "dft": "Plane-wave PAW DFT, with a cutoff of 570 eV (around which the plane waves fade out), a 2×2 mesh of k-points shifted from Γ by 0.5 and 0.5 of a step, Gaussian smearing of 0.01 eV and a dipole correction. Each gas is one molecule in a box, at the same cutoff. Structures were converged on r²SCAN+rVV10's own forces, to 0.03 eV/Å unless a doubt says otherwise, by our optimiser, in which a learned potential only chooses the next point. Each energy is then a single point with a search for lower electronic states, magnetic ones included. The values in HSE06-D3(BJ), rev-vdW-DF2 and RPBE are such single points on r²SCAN+rVV10's structures, and not those methods' own minima or saddles. RPBE has no dispersion term, so can put a state that dispersion binds, as it does a large adsorbed molecule, far too high.", "search": "Paths were searched with the potential PET-MAD (PET-MAD-S 1.6, learned from r²SCAN without spin), with D3(BJ) added. From 1 choice of reacting atoms it relaxed 240 poses with the bonds half made, tried to climb from 48 of them to saddles, and drove the bonds from 78 other starts, and found 0 paths. A path, or another reaction altogether, may exist. Beside those counts, a second search from 38 new starts, with another learned potential, offered DFT no further path. The lowest product was also sought by a second search, from new starts.", "zero_point_terms": "They are harmonic, from the vibrations of 8 atoms at and around the reacting bonds, with all the others held.", "warnings": "The optimiser's points go through the program's interface for dynamics, which can warn of a trajectory's energy whenever the search jumps to an unrelated structure. A real change of electronic state at a given structure shows against its single point, and is then listed as a doubt."}, "known_errors": ["For five abstractions of H from silanes and germane by H or Br atoms in the gas, whose measured activation energies are 0.03 to 0.22 eV, r²SCAN+rVV10 and HSE06-D3(BJ) gave no barrier, and CCSD(T) on r²SCAN+rVV10's paths was 67% too low, so all missed our mark.", "In a random 44 steps with a whole barrier, a harder search from another seed moved that by a mean 0.04 eV (3%), and lowered no highest saddle by over 0.05 eV, but in two it found only a barrier 0.3 or 0.5 eV (5 or 48%) higher. Of eight with a partial or stray path, it lowered one by 1.05 eV (75% of those barriers' mean). Of 11 with no barrier, it gave a saddle in one. ", "Energies are electronic ones, extrapolated to no smearing, with no zero-point, thermal or entropy terms and no spin–orbit coupling. They hold for this slab and coverage, and the slab's size wasn't varied for this case."], "doubts": ["Semilocal DFT spreads an unpaired electron too widely, which usually lowers a radical's barriers, and can remove them."], "reacting_bonds": {"mechanism_searched": "The reacting Ge atom takes F from the molecule, whose rest leaves as a radical. Its taking H instead wasn't searched, and may be easier.", "where_the_product's_search_began": "directly", "bonds_to_form": ["Ge49–F84"], "bonds_to_break": ["F84–H85"]}, "outcome": "No path for this step was found, so the barrier is unknown. The search ended thus: “The search with the potential found no path.” The product is the lowest that a separate search with the potential found, relaxed by DFT.", "values": [{"quantity": "barrier", "definition": "No path was found.", "eV": null}, {"quantity": "reaction energy", "definition": "The energy of the products apart less that of the reactants apart. It's negative where the step releases energy.", "eV": {"r²SCAN+rVV10": 1.06, "HSE06-D3(BJ)": 1.14, "rev-vdW-DF2": 1.25, "RPBE": 1.29}, "agreement": "The slab's 3 methods with dispersion agree on the sign, and span 0.19 eV, or 18% of r²SCAN+rVV10's value. RPBE, without dispersion, has the same sign as r²SCAN+rVV10.", "zero_point_term_to_add_eV": {"r²SCAN+rVV10": -0.2}}], "states": {"about": "All of these are r²SCAN+rVV10's, unless a key names another method. An atom's number is its place in the cell, and a bonded neighbour is any atom within about 1.3 times the sum of the covalent radii, which at a saddle can be a mere contact. Stiff vibrations are the harmonic ones above 1300 cm⁻¹, of the atoms around the reacting bonds alone. Bader's charges are left out where their basins were doubtful, and on a slab with covalent bonds between like atoms, where their signs can mislead. Löwdin's are on another scale, and are too positive by the electrons that their orbitals miss, as their mean shows. Atoms' moments are Hirshfeld's. A slab's gap and edges are those of the whole thin slab at its k-points, surface states and underside included, so they aren't the material's own. Those points omit Γ, so they can overstate even the slab's gap, and serve only to compare states. Where a molecule has no bound empty level, its LUMO is a state of its box. The dipole is the whole cell's, and is positive where its positive end is on top.", "in_order": [{"state": "the surface before the step", "is": "a minimum", "stiff_vibrations_per_cm": [2039, 2042], "bonded_neighbours_Å": {"Ge49": "Ge55 2.43, Ge57 2.43, Ge45 2.44"}, "loewdin_charges_e": {"Ge49": 0.01, "mean of all atoms": 0.03}, "moments_muB": {"cell": 1.0, "Ge49": 0.53}, "gap_eV": {"r²SCAN+rVV10": 0.83, "HSE06-D3(BJ)": 1.16}, "band_edges_from_the_vacuum_eV": {"r²SCAN+rVV10": {"highest_filled": -4.86, "lowest_empty": -4.03}, "HSE06-D3(BJ)": {"highest_filled": -5.02, "lowest_empty": -3.85}}, "dipole_e_Å": -0.02}, {"state": "the arriving gas", "is": "a molecule of HF", "lengths_Å": {"F84–H85": 0.92}, "stiff_vibrations_per_cm": [4095], "bonded_neighbours_Å": {"F84": "H85 0.92", "H85": "F84 0.92"}, "loewdin_charges_e": {"F84": -0.46, "H85": 0.53, "mean of all atoms": 0.04}, "homo_lumo_gap_eV": {"r²SCAN+rVV10": 9.73, "HSE06-D3(BJ)": 10.74}}, {"state": "the surface after the step", "is": "a minimum", "lengths_Å": {"Ge49–F84": 1.77}, "stiff_vibrations_per_cm": [2048, 2050], "bonded_neighbours_Å": {"Ge49": "F84 1.77, Ge45 2.44, Ge57 2.44, Ge55 2.44", "F84": "Ge49 1.77"}, "loewdin_charges_e": {"Ge49": 0.58, "F84": -0.49, "mean of all atoms": 0.03}, "gap_eV": {"r²SCAN+rVV10": 2.13, "HSE06-D3(BJ)": 2.49}, "band_edges_from_the_vacuum_eV": {"r²SCAN+rVV10": {"highest_filled": -5.18, "lowest_empty": -3.05}, "HSE06-D3(BJ)": {"highest_filled": -5.35, "lowest_empty": -2.86}}, "dipole_e_Å": -0.15}, {"state": "the leaving gas", "is": "an atom of H", "bonded_neighbours_Å": {"H85": "none"}, "loewdin_charges_e": {"H85": 0.0, "mean of all atoms": 0.0}, "moments_muB": {"molecule": 1.0, "H85": 1.0}}]}, "structures": {"about": "Positions in Å of the reacting groups and the atoms that hold them, with the vacuum along +z. The minima and saddles are r²SCAN+rVV10's. The slab is periodic in its plane, so two bonded atoms may be printed a cell apart.", "the surface before the step": "Ge45 6.00 0.00 13.24; Ge49 6.00 1.42 15.22; Ge55 4.01 2.81 15.20; Ge57 7.99 2.81 15.20", "the surface after the step": "Ge45 6.00 -0.02 13.19; Ge49 6.00 1.47 15.12; Ge55 3.98 2.82 15.20; Ge57 8.02 2.82 15.20; F84 6.00 0.39 16.53"}, "run_times": ["r²SCAN+rVV10 relaxation, with the learned potential PET-MAD choosing the steps, 13 runs (83 to 85 atoms): 170 to 928 s each on 16 vCPUs (AMD EPYC, Intel Xeon).", "r²SCAN+rVV10 single point, with a search for lower electronic states, 13 runs (83 to 85 atoms): 155 to 585 s each on 16 vCPUs (AMD EPYC, AMD EPYC 9755, Intel Xeon, Intel Xeon 6975P-C).", "search for the step's paths with the learned potential PET-MAD and D3(BJ), 2 runs (85 atoms): 1,333 to 5,560 s each on 16 vCPUs (AMD EPYC, Intel Xeon).", "starts for a second search with the learned potential PET-MAD and D3(BJ), 2 runs (85 atoms): 282 to 309 s each on 8 vCPUs (AMD EPYC).", "searches for saddles and their ends with a learned potential, and not DFT, 2 runs (85 atoms): 38 to 43 s each on one shared H100.", "single points on a second search's paths with the learned potential PET-MAD and D3(BJ) (85 atoms): 49 s on 4 vCPUs (Intel Xeon).", "r²SCAN+rVV10 relaxation of a molecule in the DFT code, with the learned potential PET-MAD choosing the steps, 2 runs (1 to 2 atoms): 11 to 28 s each on 8 vCPUs (AMD EPYC).", "r²SCAN+rVV10 single point of a molecule in the DFT code, with a search for lower electronic states, 2 runs (1 to 2 atoms): 17 to 33 s each on 8 vCPUs (AMD EPYC).", "r²SCAN+rVV10 search for saddles and their ends in the DFT code, with the learned potential PET-MAD choosing the steps (85 atoms): 3,227 s on 16 vCPUs (AMD EPYC).", "search for the lowest product with the learned potential PET-MAD and D3(BJ) (85 atoms): 95 s on 16 vCPUs (Intel Xeon).", "first guesses at the step's saddles with the learned potential PET-MAD and D3(BJ) (85 atoms): 243 s on 16 vCPUs (AMD EPYC).", "relaxations with a learned potential, and not DFT (84 atoms): 33 s on one shared H100.", "checks of the proposed structures with the learned potential PET-MAD and D3(BJ) (85 atoms): 39 s on 8 vCPUs (Intel Xeon).", "rev-vdW-DF2 single point of a molecule in the DFT code, with a search for lower electronic states, 2 runs (1 to 2 atoms): 9 to 14 s each on 8 vCPUs (AMD EPYC).", "RPBE single point of a molecule in the DFT code, with a search for lower electronic states, 2 runs (1 to 2 atoms): 6 to 9 s each on 8 vCPUs (AMD EPYC).", "HSE06-D3(BJ) single point of a molecule in the DFT code, with a search for lower electronic states, 2 runs (1 to 2 atoms): 10 to 12 s each on 8 vCPUs (AMD EPYC).", "rev-vdW-DF2 single point, with a search for lower electronic states, 5 runs (83 to 85 atoms): 132 to 328 s each on 16 vCPUs (AMD EPYC, Intel Xeon).", "RPBE single point, with a search for lower electronic states, 5 runs (83 to 85 atoms): 113 to 407 s each on 16 vCPUs (Intel Xeon).", "HSE06-D3(BJ) single point, with a search for lower electronic states (83 atoms): 619 s on 32 vCPUs (Intel Xeon).", "HSE06-D3(BJ) single point, with a search for lower electronic states (84 atoms): 915 s on 16 vCPUs (AMD EPYC).", "r²SCAN+rVV10 force constants by finite differences in the DFT code, 5 runs (83 to 85 atoms): 790 to 2,623 s each on 16 vCPUs (AMD EPYC, Intel Xeon).", "r²SCAN+rVV10 force constants by finite differences in the DFT code, 2 runs (1 to 2 atoms): 25 to 32 s each on 8 vCPUs (AMD EPYC).", "HSE06-D3(BJ) single point, with a search for lower electronic states, 3 runs (83 to 85 atoms): 26 to 32 s each on one H100."]}